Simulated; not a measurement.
{"formula": "SrCa2Zn", "space_group": "Immm", "property": "relaxed structure and formation energy", "method": {"name": "r²SCAN", "program": "dft", "known_error": "On alloys and other crystals with few anions or none in our tests, it missed measured formation enthalpies by 0.05 eV per atom and volumes by 1.5% on average. Its competing phases and elements may have used any of our builds. Put on one zero, their energies agreed within 0.13 meV per atom in nine of ten, but about one magnetic run in fifty ended in another state."}, "notes": ["A learned potential took the relaxation's first steps, and DFT finished it. No distortion of lower symmetry was looked for, except any that an order of spins or orbitals brings, so the crystal may be unstable against one.", "The states at the Fermi level are averaged over about 0.1 eV."], "structure": {"cell": {"a": 3.894, "b": 5.981, "c": 12.424}, "sites": [["Sr", "2a", 0, 0, 0], ["Ca", "4j", 0.5, 0, 0.3072], ["Zn", "2c", 0.5, 0.5, 0]], "relaxed_in": "r²SCAN", "before_relaxation": {"source": "a calculated one from the Alexandria database", "space_group": "Immm", "cell": {"a": 3.903, "b": 6.006, "c": 12.328}, "sites": [["Sr", "2a", 0, 0, 0], ["Ca", "4j", 0.5, 0, 0.3027], ["Zn", "2c", 0.5, 0.5, 0]]}}, "values": {"formation_energy_eV_per_atom": null, "energy_above_hull_meV_per_atom": null, "cohesive_energy_eV_per_atom": 1.94, "band_gap_eV": 0.0, "states_at_fermi_level_per_eV_per_atom": 0.84, "unenhanced_sommerfeld_coefficient_mJ_per_K2_per_mol_of_atoms": 1.98, "density_g_per_cm3": 2.68, "volume_Å3_per_atom": 36.17, "magnetic_order": "antiferromagnetic", "kind_of_order_is_decided_in_this_method": true, "net_moment_μB_per_formula_unit": 0.0, "dimensions_of_bonding": 3, "is_polar": false, "nearest_neighbours_Å": {"Ca–Zn": 3.09, "Sr–Zn": 3.57}, "neighbours": {"Sr": "4 Zn at 3.57 Å, 8 Ca (4 at 3.83 and 4 at 4.28 Å) and 2 Sr at 3.89 Å", "Ca": "2 Zn at 3.09 Å (78° apart), 4 Sr (2 at 3.83 and 2 at 4.28 Å) and 6 Ca (4 at 3.84 and 2 at 3.89 Å)", "Zn": "4 Ca at 3.09 Å and 4 Sr at 3.57 Å"}, "shortest_distances_of_other_pairs_Å": {"Zn–Zn": 3.89}, "lowest_mixture_of_other_formulas": null, "energy_above_that_mixture_meV_per_atom": null}, "notes_on_the_results": {"notes": ["The hull is built from a list of measured and predicted phases of these elements, in the same method. Most of those were relaxed by a learned potential and then loosely by DFT, which in a few left the potential's cell as it was. Unlike the crystal, the competing phases and elements weren't searched for opposed orders of spins that no one atom holds, which could lower some of them.", "The formation energy is relative to fcc Sr (ferromagnetic in r²SCAN, unlike the real metal; the moments lower that metal by about 8 meV per Sr atom), fcc Ca and hcp Zn. The magnetic state that is counted for Sr may not be the lowest in this method, and a lower one would raise the formation energy.", "Another structure of this formula, one from Alexandria in space group P4mm, lies 18 meV per atom below the crystal. That structure has 36.0 Å³ per atom, and is listed with 4 atoms in its primitive cell. On its own mesh of k-points, that structure's gap is zero in r²SCAN.", "Each spin is spread over several atoms or lies between them. The spin density's absolute value adds up to 0.80 μB per formula unit, and the moments within atomic spheres, without their signs, to 0.05. The state that counts as parallel spins has a net moment of 0.28 μB per formula unit, though part of that state's own spin density is opposed, so that its absolute value adds up to 0.46. DFT often gives a metal weak moments that the real one lacks, so this one's may not be real."]}, "run_times": {"relaxation_and_ground_state": ["The learned potential PET-MAD, first guess at the structure, which DFT may not use (4 atoms): 10 s on 4 vCPUs (AMD EPYC).", "r²SCAN single point, 9 runs: from 10 s (4 atoms, 64 k-points, spin-polarised) to 37 s (4 atoms, 240 k-points, spin-polarised, light settings) on 4 vCPUs (Intel Xeon), summing to 3.3 min.", "r²SCAN single point (8 atoms, 144 k-points, spin-polarised, light settings): 10 s on 16 vCPUs (Intel Xeon).", "r²SCAN relaxation, 3 runs (4 atoms, spin-polarised, 5 steps): from 14 s (240 k-points) to 53 s (1,536 k-points) on 16 vCPUs (Intel Xeon), summing to 91 s.", "r²SCAN single point, 15 runs (spin-polarised): from 18 s (4 atoms, 120 k-points, light settings) to 9.0 min (4 atoms, 1,536 k-points) on 4 vCPUs (Intel Xeon), summing to 25 min.", "r²SCAN single point, 2 runs (8 atoms, 1,920 k-points, spin-polarised): 2.1 to 4.1 min each on 16 vCPUs (Intel Xeon).", "r²SCAN relaxation (8 atoms, 960 k-points, spin-polarised, 5 steps): 3.2 min on 16 vCPUs (Intel Xeon).", "r²SCAN single point with band energies (8 atoms, 960 k-points, bands at 225 k-points, spin-polarised): 3.5 min on 16 vCPUs (Intel Xeon).", "Together these used 5.8 vCPU-hours."]}}